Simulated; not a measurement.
{"formula": "Ta3NbS8", "space_group": "R-3m", "property": "band gap", "method": {"name": "HSE06, without phonons or spin–orbit coupling", "program": "dft", "known_error": "In our tests HSE06 closed several narrow gaps, of up to 0.3 eV, and an optical one of 0.75 eV. A zero can also be false where the real crystal has a lower symmetry."}, "notes": ["The calculation keeps the crystal's symmetry, so it could miss a gap that needs orbitals or charges to order, or atoms to pair."], "structure": {"cell": {"a": 6.734, "c": 18.275}, "sites": [["Ta", "9d", 0.5, 0, 0.5], ["Nb", "3b", 0, 0, 0.5], ["S", "6c", 0, 0, 0.2498], ["S", "18h", 0.1654, 0.8346, 0.0833]], "relaxed_in": "r²SCAN+rVV10", "starting_structure": "a calculated one from the Alexandria database"}, "values": {"band_gap_eV": 0.0, "band_gap_with_spin_orbit_eV": null}, "ground_state": {"method": "r²SCAN+rVV10", "program": "dft", "energy_above_hull_meV_per_atom": 31, "band_gap_eV": 0.0, "band_gap_with_spin_orbit_eV": 0.0, "magnetic_order": "none"}, "notes_on_the_results": {"notes": ["HSE06 with spin–orbit coupling wasn't run, since so plain a metal would have no gap with it either.", "The remaining notes are on the crystal's structure and ground state.", "The crystal's relaxation began in space group C2/m with 12 atoms in the primitive cell, and ended within 0.03 Å of the higher symmetry of space group R-3m."]}, "run_times": {"this_property": ["HSE06 single point with band energies (12 atoms, 4×4×4 k-mesh, bands at 7 k-points): 28 s on 16 vCPUs (AMD EPYC).", "HSE06 single point (12 atoms, 4×4×4 k-mesh): 20 s on 16 vCPUs (AMD EPYC).", "Together these used 13 vCPU-minutes."]}}